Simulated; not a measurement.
{"formula": "ZnO", "space_group": "P6_3mc", "property": "sound speeds, the Debye temperature, and rough estimates of the thermal conductivity", "method": {"name": "Christoffel's equation for sound, starting from the crystal as relaxed in PBE+D3", "program": "dft", "run_in": "PBE+D3", "by_quantity": ["Debye temperature, longitudinal speed of sound, transverse speed of sound: PBE+D3, from the elastic constants"], "in_general": "The elastic constants, from strained cells in the ground state's own method, give the speeds and the Debye temperature. Cahill's model gives the conductivity of a glass, and Slack's formula a rough one for the crystal, with no scattering calculated and the anharmonicity guessed from Poisson's ratio. In our test on 51 measured crystals, with r²SCAN's elastic constants, Slack's was typically off by a factor of 2.6, either way. The ground state's own program gives the stresses. Our own scripts fit the elastic constants to them, and apply the published formulas."}, "structure": {"cell": {"a": 3.255, "c": 5.255}, "sites": [["Zn", "2b", "1/3", "2/3", 0], ["O", "2b", "1/3", "2/3", 0.3789]], "relaxed_in": "PBE+D3", "starting_structure": "a measured one from the Crystallography Open Database"}, "values": {"longitudinal_sound_speed_of_a_polycrystal_in_km/s": 5.8, "shear_sound_speed_of_a_polycrystal_in_km/s": 2.65, "Debye_mean_of_the_sound_speeds_in_km/s": 2.98, "highest_sound_speed_in_any_direction_in_km/s": 6.05, "lowest_sound_speed_in_any_direction_in_km/s": 2.5, "acoustic_impedance_of_a_polycrystal_in_MRayl": 32.5, "Debye_temperature_from_the_elastic_constants_in_K": 387, "least_lattice_thermal_conductivity_at_300_K_by_Cahill's_model_in_W/(m_K)": 1.01, "lattice_thermal_conductivity_at_300_K_by_Slack's_formula_in_W/(m_K)": 4.0}, "notes_on_the_results": {"notes": ["Sound, from the elastic constants by the DFT code's PBE+D3: in a polycrystal 5.80 km/s lengthwise and 2.65 in shear, from a bulk modulus of 136 GPa, a shear modulus of 39.2 GPa and a density of 5.61 g/cm³. Its acoustic impedance is 32.5 MRayl.", "The three waves' speeds in km/s are 5.85, 2.60 and 2.50 along a; 6.05, 2.50 and 2.50 along c. Over all directions they range from 2.50 to 6.05.", "Debye temperature: 387 K, from a mean speed of 2.98 km/s, which is over the single crystal's directions and weights the slowest waves most.", "Cahill's model gives 1.01 W/(m K) at 300 K for the conductivity that its lattice would have as a glass, which is roughly the least that it could have.", "Slack's formula gives 4 W/(m K) at 300 K, for 4 atoms in the primitive cell and a Grüneisen parameter of 2.30, which is only guessed from Poisson's ratio, 0.37. No scattering of phonons was calculated."]}, "run_times": {"this_calculation": ["PBE+D3 relaxation in a fixed cell for the elastic constants, 4 runs (4 atoms, 1,352 k-points): from 9 s (3 steps) to 33 s (4 steps) on 4 vCPUs (Intel Xeon), summing to 84 s."]}}